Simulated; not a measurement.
{"formula": "C10H15ClCuN2O2S", "space_group": "P-1", "property": "magnetic ground state among collinear orders", "method": {"name": "r²SCAN+rVV10", "program": "dft", "known_error": "On insulators without a U in our tests, it told rightly whether a magnet has a net moment or is an antiferromagnet in 124 of 135, missed measured ordered moments by 0.4 μB on average, and gave an order to 9 of 22 that really have none. Its competing phases and elements may have used any of our builds. Put on one zero, their energies agreed within 0.13 meV per atom in nine of ten, but about one magnetic run in fifty ended in another state."}, "notes": ["The moments are spins alone, and a site's is that within a sphere whose radius is about 0.4 of its atom's shortest bond.", "A label such as N1 counts that element's sites, in the structure's order.", "r²SCAN binds monovalent Cu in oxides too weakly against divalent Cu and the metal, by about 0.1 eV for each Cu atom in our test against measurement. So it makes Cu₂O unstable against CuO and Cu, though the real one is stable. r²SCAN binds monovalent Cu in halides too weakly against divalent Cu and the metal, by 0.3 to 0.5 eV for each Cu atom in our tests against measurement. So it makes the real CuCl, CuBr and CuI unstable, and halides with less Cu too stable.", "Without a U, the gap in r²SCAN+rVV10 of a compound with moments on an open d shell can be several times too narrow."], "caution": "Some of these results are doubtful; see the notes after them.", "structure": {"cell": {"a": 7.223, "b": 8.128, "c": 10.692, "alpha": 78.23, "beta": 79.58, "gamma": 85.42}, "sites": [["N", "2i", 0.2064, 0.1412, 0.1301], ["N", "2i", 0.2469, 0.0053, 0.3664], ["H", "2i", 0.1157, 0.0152, 0.6606], ["H", "2i", 0.1219, 0.3548, 0.0101], ["H", "2i", 0.1596, 0.2212, 0.8175], ["H", "2i", 0.2152, 0.7779, 0.3073], ["H", "2i", 0.2303, 0.4578, 0.6156], ["H", "2i", 0.258, 0.5341, 0.4463], ["H", "2i", 0.2503, 0.5745, 0.8173], ["H", "2i", 0.2795, 0.9153, 0.8406], ["H", "2i", 0.3363, 0.7623, 0.0566], ["H", "2i", 0.3428, 0.1002, 0.6147], ["H", "2i", 0.4179, 0.3708, 0.5082], ["H", "2i", 0.4458, 0.8462, 0.2714], ["H", "2i", 0.4293, 0.757, 0.6667], ["H", "2i", 0.4304, 0.5455, 0.9144], ["H", "2i", 0.4652, 0.4599, 0.7719], ["Cu", "2i", 0.1956, 0.2375, 0.2904], ["C", "2i", 0.1708, 0.2246, 0.0145], ["C", "2i", 0.1937, 0.1483, 0.9079], ["C", "2i", 0.218, 0.0746, 0.5789], ["C", "2i", 0.256, 0.9803, 0.9215], ["C", "2i", 0.2643, 0.978, 0.1445], ["C", "2i", 0.2743, 0.9523, 0.4869], ["C", "2i", 0.274, 0.4235, 0.521], ["C", "2i", 0.2912, 0.8941, 0.0413], ["C", "2i", 0.2975, 0.8915, 0.2768], ["C", "2i", 0.4028, 0.5672, 0.8152], ["O", "2i", 0.3423, 0.8096, 0.5305], ["O", "2i", 0.4849, 0.7202, 0.7466], ["S", "2i", 0.1155, 0.2726, 0.5028], ["Cl", "2i", 0.1101, 0.5037, 0.2095]], "relaxed_in": "r²SCAN+rVV10", "starting_structure": "a measured one from the Crystallography Open Database"}, "values": {"magnetic_order": "antiferromagnetic", "kind_of_order_is_decided_in_this_method": false, "net_moment_μB_per_formula_unit": 0.0, "site_moments_μB": {"N1": [0.05, -0.05], "N2": [0.06, -0.06], "Cu": [0.57, -0.57], "S": [0.06, -0.06], "Cl": [0.06, -0.06]}, "list_of_orders": [{"order": "spins opposed in all of the Cu–Cu pairs at 5.75 Å, all at 6.90 Å, none at 7.19 Å, all at 7.22 Å and all at 7.64 Å", "energy_meV_per_magnetic_atom": -0.3}, {"order": "spins opposed in none of the Cu–Cu pairs at 5.75 Å, all at 6.90 Å, none at 7.19 Å, none at 7.22 Å and all at 7.64 Å", "energy_meV_per_magnetic_atom": -0.3}, {"order": "spins opposed in none of the Cu–Cu pairs at 5.75 Å, all at 6.90 Å, all at 7.19 Å, all at 7.22 Å and all at 7.64 Å", "energy_meV_per_magnetic_atom": -0.3}, {"order": "spins opposed in all of the Cu–Cu pairs at 5.75 Å, none at 6.90 Å, none at 7.19 Å, all at 7.22 Å and all at 7.64 Å", "energy_meV_per_magnetic_atom": -0.3}, {"order": "the ground state's order (spins opposed in all of the Cu–Cu pairs at 5.75 Å, all at 6.90 Å, all at 7.19 Å, none at 7.22 Å and all at 7.64 Å)", "energy_meV_per_magnetic_atom": -0.2}, {"order": "parallel spins", "energy_meV_per_magnetic_atom": 0}]}, "ground_state": {"method": "r²SCAN+rVV10", "program": "dft", "energy_above_hull_meV_per_atom": 196}, "notes_on_the_results": {"notes": ["By their coarse meshes of k-points, the list's energies can be several meV off.", "The lowest orders that were compared lie within 1 meV per magnetic atom of each other, so in this method the crystal would order only below about 10 K, if at all, unless other pairs of spins couple more strongly.", "The magnetic order is undecided, since the lowest states are too close to rank with confidence. One of them has a net moment of 1.0 μB per formula unit, and the values are for another. Spins are opposed in all of the Cu–Cu pairs at 5.75 Å and in all at 6.90 Å. The spins form alternating (001) layers, 4.3 to 6.0 Å apart.", "This is the lowest state found from 17 collinear starts. The list's distances and energies, per Cu, are from rougher runs with fewer k-points, on the structure relaxed from parallel spins. With the full k-points, and relaxed only where that promised a gain, this state lies 0.3 meV per Cu below parallel spins. Relaxing this order promised next to no gain, so its structure is the one to which the parallel start relaxed. The order that is lowest in the list has no final run to set against this one, so the pattern of the opposed spins is in doubt. The gap depends on the order: in r²SCAN+rVV10 and on the same k-points, another state, with a net moment of 1.0 μB per formula unit, has a gap that is 0.07 eV narrower. The list leaves out further states, from −0.3 up."]}}